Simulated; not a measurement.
{"formula": "PtF4", "space_group": "Cmce", "property": "refractive index and optical absorption", "method": {"name": "r²SCAN+rVV10 by independent particles, moved to HSE06's gap, without excitons, local fields, phonons or spin–orbit coupling", "program": "dft", "known_error": "In our tests on 54 crystals with direct gaps over 1.2 eV, it missed the refractive index measured below the gap by 3% on average, while Abbe numbers were about a quarter too high, and absorption near the edge was often only half the measured."}, "notes": ["The onsets share the error of HSE06's gap. We have no test on such crystals, and in our tests on nine compounds of Pd, Pt or Ir without moments, none an oxide, fluoride or chloride, HSE06 missed the measured gap by 0.3 eV on average, either way."], "caution": "Some of these results are doubtful; see the notes after them.", "values": {"refractive_index_at_long_wavelengths": 2.19, "electronic_permittivity": 4.8, "refractive_index_at_589_nm": 2.55, "refractive_index_at_589_nm_by_polarisation": {"along a": 2.85, "along b": 2.1, "along c": 2.63}, "birefringence_at_long_wavelengths": 0.363, "birefringence_at_589_nm": 0.753, "abbe_number": null, "onset_of_direct_absorption_at_1_per_μm_eV": 2.31, "onset_above_band_gap_eV": 0.37, "onset_of_direct_absorption_at_10_per_μm_eV": 2.48, "direct_absorption_at_589_nm_per_μm": 0.051, "efficiency_of_an_ideal_solar_cell_0.5_μm_thick_by_direct_absorption_percent": 14.0}, "structure": {"cell": {"a": 5.373, "b": 9.308, "c": 4.672}, "sites": [["Pt", "4a", 0, 0, 0], ["F", "8e", 0.25, 0.0928, 0.25], ["F", "8f", 0, 0.1535, 0.7279]], "relaxed_in": "r²SCAN+rVV10", "starting_structure": "a calculated one from the Alexandria database"}, "ground_state": {"method": "r²SCAN+rVV10", "program": "dft", "energy_above_hull_meV_per_atom": 73, "magnetic_order": "none"}, "notes_on_the_results": {"notes": ["Every transition is moved up by 1.42 eV, which makes the least direct gap 1.94 eV, as in HSE06. That is also its band gap.", "The transition across r²SCAN+rVV10's least direct gap, at Γ, is forbidden or nearly so: its Kane energy 2|p|²/m is under 0.01 eV. No transition at that point up to 3.0 eV higher has a mean Kane energy of 1 eV.", "Direct absorption that is under 1 per μm, but can still matter in a thick piece, begins at the least direct gap of 1.94 eV.", "Some polarisation reaches 1 per μm at 2.30 eV, and at 2.41 eV all of them do, a spread of 0.10 eV. By axis, it is first reached at 2.30 eV along a, 2.41 eV along b and 2.31 eV along c.", "Up to 9 eV, the mean ε₂, smoothed by 0.1 eV, has peaks of 6.5 at 3.0 eV, 3.3 at 4.5 eV, 4.1 at 6.1 eV and 7.9 at 7.7 eV.", "Light of 589 nm lies above the direct gap, so the index there is the real part of a complex one, which we haven't tested and which can change fast with the wavelength. The mean index rises by 0.6475 from 656 to 486 nm, for an Abbe number of 2.4, which doesn't count, since the crystal absorbs at or near those wavelengths.", "Sunlight (AM1.5G) offers 16.0 mA/cm² above the band gap of 1.94 eV, of which a film 500 nm thick on a mirror, with no reflection at its front, absorbs 9.4. With only the radiative loss of a perfect absorber with that gap, a film's efficiency would be 14.0%. That is as uncertain as the absorption near the edge.", "The shift exceeds the gap that it corrects, so the strength of the absorption near the edge is uncertain. Local fields would lower the index and the absorption most for light polarised perpendicular to its layers. In our tests on four layered semiconductors, that index less the one within the layers was 0.2 to 0.6 too high, so a large birefringence may be half the real one, and a small one many times too small or of the wrong sign. If p, d or f levels of Pt form a band edge, spin–orbit coupling mixes them, which can brighten a weak or forbidden transition, though not one that parity forbids, and can shrink the spread between polarisations.", "Spin–orbit coupling, which is left out, widens the least direct gap by 0.16 eV, and may move the onsets by as much.", "The remaining notes are on the crystal's structure and ground state.", "The crystal's relaxation began in space group P2_1/c with 10 atoms in the primitive cell, and ended within 0.03 Å of the higher symmetry of space group Cmce.", "The crystal lies 73 meV per atom above another structure of this formula, a measured one (COD 4030430) in space group Fdd2.", "In our tests on compounds of Rh, Ir, Pd, Pt or Au with oxygen or a halogen, so narrow a gap in r²SCAN+rVV10 was typically 45 to 65% narrower than HSE06's, which may itself be too wide."]}, "run_times": {"this_property": ["HSE06 single point with band energies (10 atoms, 126 k-points, bands at 6 k-points): 19 s on 16 vCPUs (AMD EPYC).", "r²SCAN+rVV10 single point with independent-particle optics (10 atoms, 256 k-points, 64-point k-mesh for the optics, 84 bands, k·p interpolation between the k-points): 50 s on 4 vCPUs (AMD EPYC).", "r²SCAN+rVV10 single point with independent-particle optics (10 atoms, 256 k-points, 1 k-point for the optics, 24 empty bands): 20 s on 4 vCPUs (AMD EPYC).", "Together these used 9.7 vCPU-minutes."]}}